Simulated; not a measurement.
{"formula": "MgSi16O32", "space_group": "P2/m", "property": "elastic stiffness", "method": {"name": "r²SCAN, from the stresses under strains of about 1% with the atoms relaxed, at 0 K", "program": "dft", "known_error": "In our tests of r²SCAN on semiconductors and insulators without moments, the bulk modulus was typically 6% from the measured one (167 crystals), and the shear modulus 4%, mostly too high (57)."}, "notes": ["The constants are the independent ones, in Voigt's notation, with x along a and y in the plane of a and b.", "The first three moduli are a polycrystal's, as Hill's means of Reuss's and Voigt's bounds, and they give the sound speeds and the Debye temperature. The hydrostatic bulk modulus is a single crystal's, in the limit of zero pressure. The minimum conductivity is Cahill's estimate of what vibrations alone would carry in the same solid fully disordered, at high temperature, and isn't the crystal's.", "An elastically stable crystal can still have unstable vibrations.", "The remaining notes are on the crystal's structure and ground state.", "The gap in r²SCAN is typically 20 to 30% too narrow, by our tests."], "caution": "Some of these results are doubtful; see the notes after them.", "values": {"bulk_modulus_GPa": 19.6, "shear_modulus_GPa": 21.2, "young_modulus_GPa": 46.8, "poisson_ratio": 0.1, "elastically_stable": true, "elastic_constants_GPa": {"C11": 24.5, "C12": -0.6, "C13": 24.7, "C22": 77.7, "C23": -1.2, "C33": 40.3, "C44": 35.6, "C55": 41.6, "C66": 34.9, "C15": -2.1, "C25": 2.0, "C35": -3.7, "C46": 0.1}, "density_g_per_cm3": 1.98, "hydrostatic_bulk_modulus_GPa": 18.4, "bulk_modulus_bounds_GPa": [18.4, 20.9], "shear_modulus_bounds_GPa": [12.0, 30.4], "universal_anisotropy_index": 7.8, "bulk_over_shear_modulus": 0.93, "young_moduli_along_x_y_z_GPa": [9.4, 77.6, 15.3], "linear_compressibilities_along_x_y_z_per_TPa": [41.1, 13.2, 0.13], "longitudinal_sound_speed_km_per_s": 4.92, "transverse_sound_speed_km_per_s": 3.27, "mean_sound_speed_km_per_s": 3.58, "debye_temperature_K": 415, "minimum_lattice_thermal_conductivity_W_per_m_K": 0.97}, "structure": {"cell": {"a": 9.867, "b": 8.345, "c": 10.042, "beta": 90.14}, "sites": [["Mg", "1a", 0, 0, 0], ["Si", "4o", 0.1383, 0.1877, 0.6545], ["Si", "4o", 0.1558, 0.3127, 0.3689], ["Si", "4o", 0.3451, 0.3128, 0.8671], ["Si", "4o", 0.3637, 0.1878, 0.1556], ["O", "2m", 0.1714, 0, 0.6365], ["O", "2m", 0.3323, 0, 0.1365], ["O", "2n", 0.1258, 0.5, 0.344], ["O", "2n", 0.3748, 0.5, 0.8424], ["O", "4o", 0.0233, 0.2104, 0.3274], ["O", "4o", 0.1899, 0.284, 0.5245], ["O", "4o", 0.2144, 0.2575, 0.7835], ["O", "4o", 0.2833, 0.2561, 0.282], ["O", "4o", 0.3166, 0.284, 0.0237], ["O", "4o", 0.4755, 0.2105, 0.8202]], "relaxed_in": "r²SCAN", "starting_structure": "a calculated one from the Materials Project"}, "ground_state": {"method": "r²SCAN", "program": "dft", "energy_above_hull_meV_per_atom": 87, "magnetic_order": "none"}, "notes_on_the_results": {"notes": ["The crystal is so anisotropic that its polycrystal's shear modulus, and what follows from that, is only a rough guide."]}, "run_times": {"this_property": ["r²SCAN relaxation in a fixed cell for the elastic constants, 4 runs (49 atoms, 24 k-points): from 3.4 min (8 steps) to 5.2 min (9 steps) on 4 vCPUs (Intel Xeon Platinum 8488C), summing to 17 min.", "r²SCAN relaxation in a fixed cell for the elastic constants, 3 runs (49 atoms, 24 k-points): from 5 s (5 steps) to 5 s (6 steps) on one H100 GPU, summing to 14 s.", "r²SCAN relaxation in a fixed cell for the elastic constants, 2 runs (49 atoms, 24 k-points): 10 s (1 step) and 50 s (5 steps) on 16 vCPUs.", "Together these used 83 vCPU-minutes and 14 s of an H100."]}}